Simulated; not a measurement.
{"formula": "BiSbTeSe2", "space_group": "R3m", "property": "the electronic and static permittivities, Born charges and optical vibrations at Γ", "method": {"name": "the dielectric response, starting from the crystal as relaxed in HSE06+D3", "program": "our DFT code", "as_run": ["Our DFT code calculated the response to a field and the vibrations at Γ by perturbation theory in HSE06+D3, for the relaxed crystal. The force constants come from a coarser k-mesh than usual, and are corrected by the change that r²SCAN shows between the two."], "in_general": "Perturbation theory gives the electronic permittivity and, except in most magnets, the Born charges. Where it can't take the ground state's functional, another stands in. Harmonic vibrations give the ions' part. Against measurements, r²SCAN's electronic permittivity was typically 5% off (HSE06's 2%), at worst 31% high or 66% low, and the top frequency 3%. Across 120 crystals, r²SCAN's static permittivity was typically 4% off below 20, and 21% above. Our DFT code gives the electrons' response and force constants. A repeat uses VASP. Our own scripts take slopes where runs give only forces or Berry phases, impose symmetry and sum rules, find the modes, and apply Gonze and Lee's formulas.", "caveats": ["The real crystal has Bi and Sb mixed on one site, and Te and Se on another. This is an ordered model of it, with one element in each plane."]}, "notes": ["Our DFT code calculated the response to a field and the vibrations at Γ by perturbation theory in HSE06+D3, for the relaxed crystal. The force constants come from a coarser k-mesh than usual, and are corrected by the change that r²SCAN shows between the two."], "caution": "Some of these results are doubtful; see the notes after them.", "structure": {"cell": {"a": 4.112, "c": 28.516}, "sites": [["Bi", "3a", 0, 0, 0], ["Sb", "3a", 0, 0, 0.2048], ["Te", "3a", 0, 0, 0.8114], ["Se", "3a", 0, 0, 0.3878], ["Se", "3a", 0, 0, 0.6018]], "relaxed_in": "HSE06+D3", "starting_structure": "a calculated one, made by putting other elements into a structure from the Materials Project or the Crystallography Open Database and relaxing it with the learned potential PET-OMat"}, "values": {"electronic_permittivity": null, "static_permittivity": null, "refractive_index": null, "birefringence": null, "lowest_optical_vibration_at_Γ_in_cm⁻¹": null, "highest_vibration_at_Γ_without_the_longitudinal_shift_in_cm⁻¹": null, "highest_vibration_at_Γ_with_the_longitudinal_shift_in_cm⁻¹": null}, "notes_on_the_results": {"notes": ["This tool's values are printed only as calculated, and are too unsure to count as results. The response to a field didn't converge with the k-points of our usual mesh, and no finer one was run.", "Electronic permittivity ε∞, with the ions held: 21.87 in the plane of a and b and 14.95 along c, with a mean of 19.56. Well below the gap and above the vibrations, the mean gives a refractive index of 4.423, and the birefringence is 0.809, with the lower index for a field along c.", "Born charges in e, as means over directions: Bi +6.80 (principal values +4.07, +8.17 and +8.17), Sb +5.88 (principal values +3.35, +7.15 and +7.15), Te −2.31 (principal values −3.34, −3.34 and −0.24), Se1 −4.38 (principal values −5.37, −5.37 and −2.40), Se2 −5.99 (principal values −6.60, −6.60 and −4.78). For a shift and a field along c they are +4.07, +3.35, −0.24, −2.40 and −4.78.", "Static permittivity, with the ions free and the cell held: 112 in the plane of a and b and 23.5 along c, with a mean of 82.8. Of the 63.2 that the ions add to the mean, 60.3 comes from the vibration at 82 cm⁻¹ (kinetic energy 55% Se, 23% Sb and 18% Bi). The lowest vibration that adds 0.1 or more is at 79 cm⁻¹ (34% Te, 27% Bi, 23% Sb and 16% Se), and adds 0.37. The polar vibrations' mean frequency, weighted by what each adds and taken over inverse squares, is 84 cm⁻¹.", "Optical vibrations at Γ, without the longitudinal shift, in cm⁻¹: 46* (×2), 79*, 82* (×2), 133* (×2), 144* (×2), 148*, 170*, 197*. Those marked * are infrared-active. The lowest one's kinetic energy is 42% Bi, 30% Sb and 22% Te, and the highest one's 50% Sb, 32% Te and 13% Se. With the field that a long polar wave brings, the highest frequency in any direction is 203 cm⁻¹, and that vibration's kinetic energy is 55% Sb, 26% Te and 19% Se."], "on_the_method": {"caveats": ["This tool's values are printed only as calculated, and are too unsure to count as results."]}}, "run_times": {"this_calculation": ["Our DFT code, HSE06+D3 DFPT Γ-point phonons with their ground state (5 atoms, 100 k-points): 6.5 min on 16 vCPUs (Intel Xeon).", "Our DFT code, r²SCAN DFPT Γ-point phonons with their ground state (5 atoms, 100 k-points): 27 s on 4 vCPUs (AMD EPYC).", "Our DFT code, r²SCAN DFPT Γ-point phonons with their ground state (5 atoms, 338 k-points): 27 s on 16 vCPUs (Intel Xeon).", "Our DFT code, HSE06 single point (5 atoms, 64 k-points): 14 s on 16 vCPUs (AMD EPYC).", "Our DFT code, HSE06 DFPT permittivity and Born charges with their ground state (5 atoms, 64 k-points): 7.3 min on 16 vCPUs (AMD EPYC).", "Together these used 3.9 vCPU-hours."]}}